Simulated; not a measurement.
{"formula": "LiAg2ZnCl6", "space_group": "P1", "property": "optical response and colour of a metal", "method": {"name": "r²SCAN", "program": "dft", "known_error": "In our tests on 21 metals, its reflectance near 633 nm missed the measured one by 4 percentage points in the median, but by 19 to 28 in copper, TiN and AuAl₂, and in an earlier test by 38 in VN."}, "notes": ["The spectrum is that of independent particles, without local fields or spin–orbit coupling. The free electrons' damping isn't calculated, but taken as 0.1 eV. The transitions between bands are smeared by 0.1 eV, and their lifetimes, which would smooth peaks and dips, are left out.", "A reflectance is a flat surface's at normal incidence, and the colour is that of its mirror reflection in daylight. They and ε are means over polarisations. The film is free-standing and has that mean ε, and the sunlight is AM1.5G. The sphere is far smaller than the wavelength, and a value for a range is a mean over photon energy. The dip is the lowest clear local minimum from 390 to 750 nm, and its place is only rough.", "r²SCAN puts the filled d bands of Ag too high, so any transitions from them begin too low, in a true metal by some tenths of an eV.", "The lowest plasmon is taken as the first energy at which ε₁ rises through zero with an ε₂ under 2, or under 5 if that zero is sharp. The strongest peak of energy loss can lie far higher. Over 8 eV ε₁ often grazes zero, so the plasmon can be many eV wide, and another zero could have counted. Its energy hasn't been tested against measurement."], "caution": "The crystal's structure or ground state is in some doubt; see the notes after the results.", "values": {"unscreened_plasma_energy_of_free_electrons_eV": 1.63, "least_unscreened_plasma_energy_over_polarisations_eV": 0.24, "polarisation_of_plasmon_and_onset": "in the direction in which the crystal conducts best", "lowest_plasmon_eV": 18.7, "interband_onset_eV": 0.43, "reflectance_percent": {"450 nm": 6, "550 nm": 10, "633 nm": 13, "650 nm": 13}, "permittivity_at_633_nm": {"ε1": 3.3, "ε2": 2.0}, "dip_in_reflectance": {"wavelength_nm": 440, "reflectance_percent": 6}, "interband_ε2": {"0.5 eV": 1.3, "0.75 eV": 1.9, "1 eV": 1.1, "1.25 eV": 1.2, "1.5 eV": 0.89, "2 eV": 2.1, "3 eV": 0.41, "5 eV": 0.99}, "colour_CIELAB": {"L*": 39, "a*": 5, "b*": 14, "C*": 15}, "sunlight_absorbed_by_an_opaque_piece_percent": 87, "daylight_through_a_10_nm_film_percent": 84, "width_of_hyperbolic_range_eV": 0.35, "absorption_of_a_small_sphere_in_water_um2_per_um3": {"400 to 700 nm": 7.4, "700 to 1350 nm": 5.4}, "mean_interband_ε2_from_800_to_2500_nm": 1.4}, "structure": {"cell": {"a": 6.395, "b": 6.536, "c": 6.72, "alpha": 108.8, "beta": 90.84, "gamma": 118.81}, "sites": [["Li", "1a", 0, 0, 0], ["Ag", "1a", 0.2447, 0.54, 0.8345], ["Ag", "1a", 0.7501, 0.536, 0.3249], ["Zn", "1a", 0.4447, 1.001, 0.4885], ["Cl", "1a", 0.1499, 0.0247, 0.6602], ["Cl", "1a", 0.3442, 0.0185, 0.1677], ["Cl", "1a", 0.4914, 0.7055, 0.5647], ["Cl", "1a", 0.6516, 0.682, 0.0614], ["Cl", "1a", 0.8257, 0.3705, 0.5934], ["Cl", "1a", 0.9967, 0.3794, 0.0952]], "relaxed_in": "r²SCAN", "starting_structure": "a calculated one from the Alexandria database"}, "ground_state": {"method": "r²SCAN", "program": "dft", "energy_above_hull_meV_per_atom": 45, "magnetic_order": "none"}, "notes_on_the_results": {"notes": ["The free electrons' plasma energy is 1.63 eV (2.1 at 4° from c, 1.9 at 3° from a and 0.2 perpendicular to the ac plane). The plasmon is given for light polarised in the direction in which the crystal conducts best. That polarisation's ε₁ first rises through zero at 0.98 eV, but with an ε₂ of 2.1 that is too damped to count as a plasmon. With such a loss a zero counts only if its width is under a fifth of its energy, and this one's width is 0.42 eV. The lowest zero that is sharp, or has little loss, is the plasmon at 18.70 eV.", "Up to 8 eV, the mean ε₂ of the transitions between bands has local peaks of 2.0 at 0.7 eV, 2.1 at 2.0 eV and 1.9 at 5.7 eV. For light polarised in the direction in which the crystal conducts best, the ε₂ of the transitions between bands first reaches 1 at 0.43 eV. A clear window, in which it stays under 1 just above the plasmon, is looked for only where the plasmon lies under 5 eV.", "At 633 nm, depending on the polarisation, the reflectance runs from 10 to 16%, a contrast of 7 points by the unrounded values.", "Between 0.5 and 5 eV, a small sphere of it in water absorbs with its most prominent peak at 0.79 eV, where its cross-section for each volume is 15 μm² per μm³ and ε is −1.8 + 2.8i for the polarisation that absorbs most. The sphere's plasmon needs ε₁ near −3.5 and a small ε₂.", "From 0.3 eV, the lowest energy that is looked at, to 0.65 eV the crystal is hyperbolic: ε₁ is negative for one polarisation and positive for another, and in both larger in size than ε₂. The loss matters least at 0.36 eV, where ε is −24 + 9.0i along c and 4.1 + 0.33i perpendicular to the ac plane. Its upper end is set by the negative ε₁, and just beyond it ε is −3.9 + 4.1i at 6° from c.", "The remaining notes are on the crystal's structure and ground state.", "By the formula's charges, there are holes on its Ag or its anions, which r²SCAN may spread too far. So the real crystal may have moments or a gap, as most other salts with such holes do in our calculations."]}, "run_times": {"this_property": ["r²SCAN single point with independent-particle optics (10 atoms, 294 k-points, 113 bands, k·p interpolation between the k-points): 87 s on 16 vCPUs (Intel Xeon)."]}}